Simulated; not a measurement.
{"formula": "HgCd3Se4", "space_group": "Pmn2_1", "property": "point defect", "of": {"defect": "Li on Hg's site"}, "method": {"name": "r²SCAN+rVV10 supercell at one k-point, searched from several starting structures in PBEsol, corrected for its size, and set against HSE06's band edges", "program": "VASP 6.6.1, with our DFT code for the band edges and the permittivity, and pydefect 0.10.1 for the correction", "known_error": "Twenty-four acceptors' levels were 0.26 eV from measured ones on average, and mostly too deep; formation energies were 0.5 eV off for Schottky and Frenkel pairs, nearly all in halides, and a like calculation of neutral oxygen vacancies was 0.8 eV off."}, "notes": ["Charges from +1 to −1 were calculated, in a supercell of 48 atoms whose images lie 10.3 Å apart. There, at one mean-value k-point, away from Γ, VASP relaxed ten defect structures with PBEsol, and then, with r²SCAN+rVV10, the best at each charge that the defect held. A relaxation stops, often at its first step in the second functional, once it is predicted to gain under 4 meV more in the first or 8 meV in the second, and that gain is counted. One that runs out of steps may have up to 50 meV left. The size correction (after Kumagai and Oba) uses a static permittivity of 11.6 to 12.4 by axis.", "Only the nearest neighbours are listed, so longer bonds may be left out.", "The remaining notes are on the crystal's structure and ground state.", "Without spin–orbit coupling, a narrow gap in r²SCAN+rVV10 of a compound of Sb, Te, Hg or Tl can be too wide as well as too narrow.", "With spin–orbit coupling a gap in r²SCAN+rVV10 is usually too narrow, so it needn't be nearer the real one than the gap without."], "caution": "Some of these results are doubtful; see the notes after them.", "structure": {"cell": {"a": 8.643, "b": 7.488, "c": 7.061}, "sites": [["Hg", "2a", 0, 0.1661, 0], ["Cd", "2a", 0, 0.8335, 0.5008], ["Cd", "4b", 0.25, 0.6665, 0.0006], ["Se", "2a", 0, 0.1665, 0.6222], ["Se", "2a", 0, 0.8311, 0.1261], ["Se", "4b", 0.2485, 0.6658, 0.626]], "relaxed_in": "r²SCAN+rVV10", "starting_structure": "a calculated one from the Alexandria database"}, "values": {"host_band_gap_eV": 1.14, "stable_charges": [0, -1], "transition_levels": [{"charges": "0/-1", "above_valence_band_eV": 0.05, "below_conduction_band_eV": 1.09, "kind": "shallow acceptor"}], "formation_energy_with_fermi_level_at_valence_band_top_eV": {"+1": 1.43, "0": 0.84, "-1": 0.89}, "formation_energy_with_fermi_level_in_mid_gap_eV": 0.33, "growth_for_these_energies": {"favours_the_defect": "most", "chemical_potentials_from_elements_at_0_K_eV": {"Li": -2.13, "Hg": -0.51}, "in_equilibrium_with": ["the phases into which the crystal would decompose, in its place", "elemental Se", "solid HgSe from the Materials Project", "solid Li₂Se from the Materials Project"]}}, "ground_state": {"method": "r²SCAN+rVV10", "program": "our DFT code", "energy_above_hull_meV_per_atom": 11, "magnetic_order": "none"}, "notes_on_the_results": {"notes": ["Aligned by the mean electrostatic potential, HSE06's valence-band top lies 0.26 eV below r²SCAN+rVV10's, and its conduction-band bottom 0.26 eV above r²SCAN+rVV10's, whose gap is 0.62 eV with the supercell's settings. These values leave out spin–orbit coupling, which narrows the ground state's gap by 0.11 eV. Unless it is said below, a deep level stays put while those edges move, so its depth changes by that edge's shift.", "The level (0/−1) is shallow: no deeper state of its hole was found by a search that began in PBEsol, and a hydrogen-like model with a calculated band mass of 0.53 free-electron masses binds it by roughly 0.05 eV. No positive state was found to be stable in the gap (though the crossing (+1/−1) lies only 0.27 eV inside the valence band).", "At a charge of −1, it has 4 Se at 2.54 to 2.57 Å, where Hg had 4 Se at 2.66 Å.", "At a charge of +1 it or the atoms near it can rearrange, but the best such structure that was found misses being stable by 0.58 eV where it comes nearest: it has 4 Se at 2.41 to 2.70 Å, where Hg had 4 Se at 2.66 Å, and lies 0.7 Å off the site, and one Se atom has moved 1.2 Å towards the defect's site, and two Se have formed a bond of 2.44 Å.", "These energies put the crystal 11 meV per atom above its competing phases of other formulas, which is within the functional's error, so it is taken as level with them, which narrows the chemical potentials' range or fixes them.", "With the Fermi level less than 0.24 eV below the conduction-band bottom its energy is below zero, so it would form until it had pushed the Fermi level back.", "Another form of this crystal is 1 meV per atom lower, so this one may be unstable to a distortion that this supercell can't hold.", "The remaining notes are on the crystal's structure and ground state.", "The ground state's band edges weren't searched for again with spin–orbit coupling, so its gap with that may be too wide."]}, "run_times": {"this_property": ["Our DFT code, r²SCAN single point, 2 runs (16 atoms): 14 s (24 k-points) and 29 s (96 k-points) on 4 vCPUs (AMD EPYC).", "Our DFT code, r²SCAN single point with band energies (16 atoms, 54 k-points, bands at 90 k-points): 44 s on 16 vCPUs (AMD EPYC).", "Our DFT code, r²SCAN single point with band energies (16 atoms, 54 k-points, bands at 4 k-points): 20 s on 4 vCPUs (AMD EPYC).", "Our DFT code, HSE06 single point (16 atoms, 36 k-points): 2.6 min on 32 vCPUs (AMD EPYC).", "Our DFT code, r²SCAN single point with band energies (16 atoms, 54 k-points, bands at 4 k-points): 40 s on 4 vCPUs (AMD EPYC).", "Our DFT code, r²SCAN DFPT Γ-point phonons, permittivity and Born charges with their ground state (16 atoms, 96 k-points, further k-points of its own for the field's response): 5.3 min on 16 vCPUs (AMD EPYC).", "pydefect, finite-size charge corrections, 10 runs: 2 to 3 s each on 4 vCPUs (AMD EPYC), summing to 22 s.", "Its runs, timed or not, include those on the perfect crystal, and any on an element, but not those behind its hull of competing phases."]}}